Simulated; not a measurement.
{"formula": "HgV2Se4", "space_group": "C2/m", "property": "magnetic ground state among collinear orders", "method": {"name": "r²SCAN+rVV10", "program": "dft", "known_error": "On metals of V to Ni other than oxides and halides in our tests, it told rightly whether a magnet has a net moment or is an antiferromagnet in 82 of 96, made strong magnets' net moments 14% too large on average, and gave moments to 13 of 22 that have no magnetic order. Its competing phases and elements may have used any of our builds. Put on one zero, their energies agreed within 0.13 meV per atom in nine of ten, but about one magnetic run in fifty ended in another state."}, "notes": ["The moments are spins alone, and a site's is that within a sphere whose radius is about 0.4 of its atom's shortest bond.", "A label such as Se1 counts that element's sites, in the structure's order.", "The values with spin–orbit coupling rest on a further run, with no atom moved and the spins started along c. All the others leave it out.", "Plain r²SCAN's moments in the antiferromagnetic metals that we tested were about right where the measured ones are large, but 1 to 2 μB too high where those are about 2 μB or less. Plain r²SCAN also gives moments, small or large, to many metals that have no magnetic order.", "Without a U, r²SCAN+rVV10 can turn an insulating sulfide or selenide with moments into a metal, as r²SCAN did GaV₄S₈ in our tests, though most such metals had no gap in HSE06 either."], "caution": "Some of these results are doubtful; see the notes after them.", "structure": {"cell": {"a": 18.458, "b": 3.362, "c": 5.974, "beta": 108.69}, "sites": [["Hg", "2a", 0, 0, 0], ["V", "4i", 0.2477, 0, 0.2304], ["Se", "4i", 0.1591, 0, 0.8232], ["Se", "4i", 0.3346, 0, 0.6647]], "relaxed_in": "r²SCAN+rVV10", "starting_structure": "a calculated one from the Alexandria database"}, "values": {"magnetic_order": "antiferromagnetic", "kind_of_order_is_decided_in_this_method": false, "net_moment_μB_per_formula_unit": 0.0, "site_moments_μB": {"V": [1.26, -1.26], "Se1": [0.12, -0.12], "Se2": [0.12, -0.12]}, "with_spin_orbit": {"sizes_of_spin_moments_μB": {"V": 1.25}}, "without_it_on_the_same_k_points": {"sizes_of_spin_moments_μB": {"V": 1.25}}, "list_of_orders": [{"order": "the ground state's order (spins opposed in none of the V–V pairs at 3.25 Å, none at 3.60 Å and all at 8.70 Å)", "energy_meV_per_magnetic_atom": -0.1}, {"order": "parallel spins", "energy_meV_per_magnetic_atom": 0}, {"order": "spins opposed in none of the V–V pairs at 3.25 Å, all at 3.60 Å and none at 8.70 Å", "energy_meV_per_magnetic_atom": 13.8}, {"order": "spins opposed in none of the V–V pairs at 3.25 Å, all at 3.60 Å and all at 8.70 Å", "energy_meV_per_magnetic_atom": 14.9}, {"order": "spins opposed in all of the V–V pairs at 3.25 Å, all at 3.60 Å and none at 8.70 Å", "energy_meV_per_magnetic_atom": 75}]}, "ground_state": {"method": "r²SCAN+rVV10", "program": "dft", "energy_above_hull_meV_per_atom": 135}, "notes_on_the_results": {"notes": ["By their coarse meshes of k-points, the list's energies can be several meV off.", "Another structure of this formula, one built by analogy with a form of HgCr₂Se₄, in space group I4_1/amd, lies 76 meV per atom below the crystal.", "The magnetic order is undecided, since the lowest states are too close to rank with confidence. One of them has a net moment of 2.2 μB per formula unit, and the values are for another. Spins are parallel out to 6.85 Å, and opposed in all of the V–V pairs at 8.66 Å and in all at 8.83 Å. The spins form alternating (100) layers, 8.7 Å apart.", "This is the lowest state found from 18 collinear starts. The list's distances and energies, per V, are from rougher runs with fewer k-points, on the structure relaxed from parallel spins. With the two compared states relaxed and with the full k-points, this state lies 0.3 meV per V below parallel spins. The list leaves out further states, from +66 up."]}}